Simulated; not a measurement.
{"formula": "Pu2Pt2Sn", "space_group": "P4/mbm", "property": "Mössbauer parameters", "of": {"nucleus": "119Sn"}, "method": {"name": "r²SCAN", "program": "dft", "known_error": "In our tests its isomer shifts missed 27 measured ones by 0.12 mm/s on average, and its splittings were typically a quarter off, and too large for tin(II)."}, "notes": ["The parameters are for atoms at rest. Velocities are for the γ ray of 23.87 keV. The splitting has the sign of eQVzz, for the excited level's tabulated quadrupole moment Q of −132 mb (Stone, IAEA, INDC(NDS)-0833, 2021).", "The hyperfine field rests on the calculated magnetic order, leaves out its orbital and dipolar parts, and isn't given as a value. At Sb in Pd₂MnSb it was 15% too large (Phys. Rev. C 13, OSTI 7362589).", "The isomer shift is against CaSnO₃ or SnO₂, from the density at the nucleus by a straight line that is fitted to the measured shifts of 27 sites. How well it ranks similar crystals hasn't been tested.", "Spin–orbit coupling is left out, which can move the gradients at and beside Pu, Pt and Sn. In our tests it moved some heavy elements' by next to nothing, and Bi's in Bi₂Se₃ by over half.", "The gradients are those of the magnetic state, whose order, uneven filling of the orbitals or slight distortion can give a site a gradient or an asymmetry that the structure's symmetry forbids.", "A range runs over a site's atoms, which the magnetic state makes differ.", "The remaining notes are on the crystal's structure and ground state.", "A partly filled 5f shell has several states in r²SCAN, and a calculation can end in one that is up to 0.1 eV per atom above the lowest, with another gap and another ranking of the magnetic orders. In our tests, r²SCAN's volumes for metals with moments on plutonium ran from 6% too small to 10% too large.", "The ground state's moments on plutonium are the spins alone, without the orbital moments that spin–orbit coupling brings. The real moments on plutonium, and their order, may be quite different, and in many such metals they vanish.", "DFT can miss strong correlation in the 5f bands of plutonium, so the real states at the Fermi level may be quite different.", "r²SCAN can give a metal moments that are too large, or that the real one lacks, and can choose the wrong order."], "caution": "The crystal's structure or ground state is in some doubt; see the notes after the results.", "structure": {"cell": {"a": 7.754, "c": 3.776}, "sites": [["Pu", "4g", 0.1757, 0.6757, 0], ["Pt", "4h", 0.3713, 0.8713, 0.5], ["Sn", "2b", 0, 0, 0.5]], "relaxed_in": "r²SCAN", "starting_structure": "a calculated one from the Materials Project"}, "values": {"sites": {"Sn": {"isomer_shift_mm_per_s": 1.99, "quadrupole_splitting_mm_per_s": {"from": -0.51, "to": -0.23}, "Vzz_1e21_V_per_m2": {"from": 2.74, "to": 6.11}, "asymmetry": 0, "Vzz_axis": "along c", "contact_hyperfine_field_T": null}}}, "ground_state": {"method": "r²SCAN", "program": "dft", "energy_above_hull_meV_per_atom": 12, "magnetic_order": "antiferromagnetic"}, "notes_on_the_results": {"notes": ["At Sn the calculation gives a contact hyperfine field of zero.", "By Löwdin's projections, Sn's valence shell holds 1.28 s and 2.52 p electrons, of which the p orbital along the axis of Vzz holds 0.78 electrons, and the two across it 0.87 each on average. These counts move charge from anions to cations, so they compare only between sites with like neighbours, and to about 0.03 electron. In our tests an imbalance of under 0.2 electron followed the gradient poorly. In a few test crystals an s electron was worth about +3.6 mm/s of shift, and a p electron −0.4.", "The remaining notes are on the crystal's structure and ground state.", "Spin–orbit coupling takes the ground state's density of states at the Fermi level from 1.18 to 1.42 per eV per atom. So large a change may come from a sharp peak, and is then unreliable."]}, "run_times": {"this_property": ["r²SCAN single point with electric field gradients, 2 runs (20 atoms, spin-polarised): 1.8 min (256 k-points) and 1.9 min (384 k-points) on 16 vCPUs (AMD EPYC).", "r²SCAN single point (20 atoms, 256 k-points, spin-polarised): 2.8 min on 16 vCPUs (AMD EPYC).", "Together these used 1.7 vCPU-hours."]}}